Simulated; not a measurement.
{"formula": "La6Ag2CN", "space_group": "P2_1/c", "property": "Bader charges", "method": {"name": "r²SCAN, with Bader's analysis of the density", "program": "our DFT code", "known_error": "In our tests on over 100 crystals, our DFT code's and VASP's mean charges of an element differed by 0.01 e in the median, and by about 0.3 e at most, in perchlorates, where our DFT code's match a calculation with all the electrons."}, "notes": ["A Bader charge is not an oxidation state: in a salt it's usually smaller, and in an alloy it also counts how the atoms share the space.", "Our own script averages the atoms' charges, and gives any maximum of the density on a bond between two like atoms of a non-metal or metalloid to those atoms.", "Electrons between the atoms, as in an electride, count as an atom's unless the density has a maximum there."], "values": {"mean_charges_e": {"La": 1.27, "Ag": -1.88, "C": -2.04, "N": -1.84}, "mean_basin_volumes_Å3": {"La": 26.0, "Ag": 38.5, "C": 18.7, "N": 16.4}}, "structure": {"cell": {"a": 7.14, "b": 7.34, "c": 12.448, "beta": 124.81}, "sites": [["La", "4e", 0.1584, 0.0204, 0.2496], ["La", "4e", 0.256, 0.7172, 0.0458], ["La", "4e", 0.3363, 0.2205, 0.0454], ["Ag", "4e", 0.2709, 0.0445, 0.7517], ["C", "2a", 0, 0, 0], ["N", "2d", 0.5, 0, 0.5]], "relaxed_in": "r²SCAN", "starting_structure": "a calculated one from the Alexandria database"}, "ground_state": {"method": "r²SCAN", "program": "our DFT code", "energy_above_hull_meV_per_atom": 19, "magnetic_order": "none"}, "run_times": {"this_property": ["Our DFT code, r²SCAN single point with Bader charges (20 atoms, 200 k-points): 30 s on 16 vCPUs (AMD EPYC)."]}}